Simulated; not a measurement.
{"formula": "C8H11NO7", "space_group": "P-1", "property": "effective masses", "method": {"name": "r²SCAN+rVV10 without spin–orbit coupling or phonons, as the bare bands' conductivity masses, averaged over each edge's carriers at 300 K", "program": "The DFT code and BoltzTraP2 26.3.1"}, "notes": ["A carrier's mass is the harmonic mean over directions.", "The distance to the next band is the least at one k-point, among the states within 0.1 eV of the edge.", "Values are capped at 50 mₑ. A heavier mass is only rough, and the interpolation's noise can make it far too light.", "Coordinates of k are in the reciprocal axes of the conventional cell.", "The remaining notes are on the crystal's structure and ground state.", "The gap in r²SCAN+rVV10 is typically 20 to 30% too narrow, by our tests."], "caution": "Some of these results are doubtful; see the notes after them.", "values": {"electron_mass_mₑ": 3.7, "electron_masses_by_direction_mₑ": {"at 4° from [111]": 1.8, "at 5° from a": 5.0, "at 4° from [01−1]": 20}, "electron_density_of_states_mass_mₑ": 4.3, "effective_density_of_conduction_states_at_300_K_per_cm3": 2.2e+20, "conduction_bottom_at": "zone-boundary point k = (0, 0.5, −0.5)", "distance_to_the_next_conduction_band_eV": 0.34, "hole_mass_mₑ": 4.9, "hole_masses_by_direction_mₑ": {"at 10° from a": 2.4, "at 11° from [110]": 5.2, "normal to the ab plane": "over 50"}, "hole_density_of_states_mass_mₑ": 6.2, "effective_density_of_valence_states_at_300_K_per_cm3": 3.9e+20, "valence_top_at": "zone-boundary point k = (0, 0.5, −0.5)", "distance_to_the_next_valence_band_eV": 0.56}, "structure": {"cell": {"a": 6.582, "b": 8.942, "c": 9.278, "alpha": 100.55, "beta": 109.94, "gamma": 112.3}, "sites": [["C", "2i", 0.0403, 0.2101, 0.3066], ["C", "2i", 0.175, 0.3838, 0.4347], ["C", "2i", 0.1869, 0.5286, 0.395], ["C", "2i", 0.2908, 0.4024, 0.6004], ["C", "2i", 0.3095, 0.6914, 0.5167], ["C", "2i", 0.4136, 0.5642, 0.7219], ["C", "2i", 0.4265, 0.7096, 0.6826], ["C", "2i", 0.4343, 0.1168, 0.1861], ["H", "2i", 0.0861, 0.238, 0.7687], ["H", "2i", 0.1008, 0.5144, 0.2673], ["H", "2i", 0.1284, 0.8157, 0.165], ["H", "2i", 0.123, 0.3844, 0.9327], ["H", "2i", 0.1511, 0.2063, 0.9456], ["H", "2i", 0.1805, 0.9315, 0.9255], ["H", "2i", 0.1931, 0.1626, 0.5396], ["H", "2i", 0.3005, 0.7067, 0.0042], ["H", "2i", 0.4075, 0.9289, 0.5782], ["H", "2i", 0.4387, 0.6815, 0.1607], ["H", "2i", 0.4979, 0.5772, 0.8492], ["O", "2i", 0.0421, 0.0824, 0.3404], ["O", "2i", 0.0808, 0.8004, 0.843], ["O", "2i", 0.2828, 0.2641, 0.6448], ["O", "2i", 0.2991, 0.6191, 0.0519], ["O", "2i", 0.3112, 0.8269, 0.4726], ["O", "2i", 0.3126, 0.1032, 0.0399], ["O", "2i", 0.4391, 0.9893, 0.224], ["N", "2i", 0.0574, 0.2549, 0.8709]], "relaxed_in": "r²SCAN+rVV10", "starting_structure": "a measured one from the Crystallography Open Database"}, "ground_state": {"method": "r²SCAN+rVV10", "program": "dft", "energy_above_hull_meV_per_atom": 108, "magnetic_order": "none"}, "notes_on_the_results": {"notes": ["Holes, whose edge lies at the zone-boundary point k = (0, 0.5, −0.5): 2.38 mₑ at 10° from a, 5.16 at 11° from [110] and 930 normal to the ab plane, with a harmonic mean of 4.88. Their density-of-states mass, with all bands and valleys, is 6.19 mₑ. At the edge's own wavevector, the next band lies 0.80 eV lower. Among the states within 0.1 eV of the edge, that vertical distance falls to about 0.56 eV."], "on_the_method": {"known_error": "We have no test on bands as narrow as its electrons' and holes', whose masses depend strongly on the functional, and whose real carriers often hop as small polarons."}}, "run_times": {"this_property": ["r²SCAN+rVV10 single point with band energies, 4 runs (54 atoms, 24 k-points): from 34 s (bands at 291 k-points) to 64 s (bands at 82 k-points) on 16 vCPUs (AMD EPYC), summing to 3.0 min.", "BoltzTraP2, band interpolation and Boltzmann transport (54 atoms, 4 bands, 341 irreducible k-points): 5 s on 4 vCPUs (AMD EPYC).", "Together these used 48 vCPU-minutes."]}}